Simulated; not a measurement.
{"formula": "Rb3Ba2USe6", "space_group": "C2/m", "property": "effective masses", "method": {"name": "r²SCAN+rVV10 without spin–orbit coupling or phonons, as the bare bands' conductivity masses, averaged over each edge's carriers at 300 K", "program": "The DFT code and BoltzTraP2 26.3.1"}, "notes": ["A carrier's mass is the harmonic mean over directions.", "The distance to the next band is the least at one k-point, among the states within 0.1 eV of the edge.", "The masses are averaged over magnetic domains.", "The moments are held in their order, which a real crystal may have lost at 300 K. Another order, even of nearly the same energy, can halve or double a heavy mass.", "Values are capped at 50 mₑ. A heavier mass is only rough, and the interpolation's noise can make it far too light.", "In reality an actinide's 5f bands are much changed by spin–orbit coupling and by correlation, which are left out, so the figures for any edge that is made of them are only a rough guide.", "The remaining notes are on the crystal's structure and ground state.", "A partly filled 5f shell has several states in r²SCAN, and a calculation can end in one that is up to 0.1 eV per atom above the lowest, with another gap and another ranking of the magnetic orders.", "The ground state's moments on uranium are the spins alone, without the orbital moments that spin–orbit coupling brings. The real moments on uranium, and their order, may be quite different, or they may vanish.", "r²SCAN puts the filled 5f levels of uranium too high and the empty ones too low, so the real gap may be much wider than r²SCAN's.", "With spin–orbit coupling a gap in r²SCAN+rVV10 is usually too narrow, so it needn't be nearer the real one than the gap without.", "r²SCAN+rVV10 can choose the wrong magnetic order, or give one to a crystal that really has none."], "caution": "Some of these results are doubtful; see the notes after them.", "values": {"electron_mass_mₑ": 6.6, "electron_masses_by_direction_mₑ": {"along b": 3.7, "at 3° from a": 10, "at 3° from the normal to the ab plane": 12}, "electron_density_of_states_mass_mₑ": 6.0, "effective_density_of_conduction_states_at_300_K_per_cm3": 3.7e+20, "distance_to_the_next_conduction_band_of_its_spin_eV": 0.01, "hole_mass_mₑ": "over 50", "hole_masses_by_direction_mₑ": {"at 3° from a": "over 50", "along b": "over 50", "at 3° from the normal to the ab plane": "over 50"}, "hole_density_of_states_mass_mₑ": 20, "effective_density_of_valence_states_at_300_K_per_cm3": 2.2e+21, "distance_to_the_next_valence_band_of_its_spin_eV": 0.11}, "structure": {"cell": {"a": 7.919, "b": 13.671, "c": 8.23, "beta": 108.86}, "sites": [["Rb", "2a", 0, 0, 0], ["Rb", "4g", 0, 0.3263, 0], ["Ba", "4h", 0, 0.1658, 0.5], ["U", "2d", 0, 0.5, 0.5], ["Se", "4i", 0.2821, 0, 0.7067], ["Se", "8j", 0.2137, 0.3548, 0.7057]], "relaxed_in": "r²SCAN+rVV10", "starting_structure": "a calculated one from the Alexandria database"}, "ground_state": {"method": "r²SCAN+rVV10", "program": "dft", "energy_above_hull_meV_per_atom": 0, "magnetic_order": "antiferromagnetic"}, "notes_on_the_results": {"notes": ["Holes: 1200 mₑ at 3° from a, 1300 along b and 6200 at 3° from the normal to the ab plane, with a harmonic mean of 1700. Their density-of-states mass, with all bands and valleys, is 20.0 mₑ. At the edge's own wavevector, the next band of its spin lies 0.16 eV lower. Among the states within 0.1 eV of the edge, that vertical distance falls to about 0.11 eV.", "HSE06 puts a band edge in another valley, so the masses may differ from these.", "The magnetic cell is twice as large as the crystal's primitive cell. That folds the bands, so the next band can be the same one, brought from another wavevector.", "The remaining notes are on the crystal's structure and ground state.", "The spins lie 7.9 Å or more apart and hardly couple, so they would be paramagnetic at all but the lowest temperatures.", "The ground state's band edges weren't searched for again with spin–orbit coupling, so its gap with that may be too wide."], "on_the_method": {"known_error": "We have no test on magnets or on bands as narrow as its electrons' and holes', whose masses depend strongly on the functional, and whose real carriers often hop as small polarons."}}, "run_times": {"this_property": ["r²SCAN+rVV10 single point with band energies, 6 runs (24 atoms, 48 k-points, spin-polarised): from 65 s (bands at 1 k-point) to 7.8 min (bands at 320 k-points) on 16 vCPUs, summing to 24 min.", "BoltzTraP2, band interpolation and Boltzmann transport (24 atoms, 26 bands, 329 irreducible k-points): 11 s on 4 vCPUs (AMD EPYC).", "Together these used 6.3 vCPU-hours."]}}